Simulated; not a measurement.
{"formula": "Te2O3F3", "space_group": "R-3", "property": "band gap", "method": {"name": "HSE06, without phonons or spin–orbit coupling, but for the values that name the coupling", "program": "dft", "known_error": "In our tests on 150 semiconductors to which it gave 1 to 4 eV, HSE06 missed the measured gap by 0.3 eV on average, and was up to about 1 eV too narrow in ionic ones."}, "notes": ["HSE06's band edges were sought on its k-mesh, at points where the ground state's bands lie at or near their edges, and where its own levels pointed to a narrower gap. So a place that symmetry doesn't fix is usually taken from those bands, and is only rough.", "The change that spin–orbit coupling makes to the gap is from HSE06 made self-consistent with it.", "Coordinates of k are in the reciprocal axes of the conventional cell."], "caution": "The crystal's structure or ground state is in some doubt; see the notes after the results.", "structure": {"cell": {"a": 10.44, "c": 15.174}, "sites": [["Te", "6c", 0, 0, 0.1663], ["Te", "18f", 0.0379, 0.5019, 0.2455], ["O", "18f", 0.0347, 0.1698, 0.1], ["O", "18f", 0.0535, 0.2554, 0.4633], ["F", "18f", 0.0192, 0.1474, 0.7564], ["F", "18f", 0.0455, 0.3233, 0.9339]], "relaxed_in": "r²SCAN+rVV10", "starting_structure": "a calculated one from the Alexandria database"}, "values": {"band_gap_eV": 3.78, "gap_type": "indirect", "valence_top_at": "near k = (0.33, 0.33, 0)", "conduction_bottom_at": "zone-boundary point k = (0, 0, 1.5)", "least_direct_gap_eV": 3.87, "least_direct_gap_at": "near k = (0, 0, 1.29)", "band_gap_with_spin_orbit_eV": 3.77, "least_direct_gap_with_spin_orbit_eV": 3.86}, "ground_state": {"method": "r²SCAN+rVV10", "program": "dft", "energy_above_hull_meV_per_atom": 75, "band_gap_eV": 2.94, "band_gap_with_spin_orbit_eV": 2.94, "magnetic_order": "none"}, "notes_on_the_results": {"notes": ["The remaining notes are on the crystal's structure and ground state.", "The crystal's relaxation moved far from the starting structure."]}, "run_times": {"this_property": ["HSE06 single point with band energies, 2 runs (32 atoms, 3×3×3 k-mesh): 47 s (bands at 3 k-points) and 53 s (bands at 5 k-points) on 16 vCPUs (AMD EPYC).", "HSE06+SOC single point with band energies (32 atoms, 3×3×3 k-mesh, bands at 3 k-points): 5.8 min on 32 vCPUs (AMD EPYC).", "Together these used 3.5 vCPU-hours."]}}